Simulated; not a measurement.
{"formula": "Sr2InTaO6", "space_group": "Fm-3m", "property": "elastic stiffness", "method": {"name": "r²SCAN, from the stresses under strains of about 1% with the atoms relaxed, at 0 K", "program": "dft", "known_error": "In our tests of r²SCAN on semiconductors and insulators without moments, the bulk modulus was typically 6% from the measured one (167 crystals), and the shear modulus 4%, mostly too high (57)."}, "notes": ["The constants are the independent ones, in Voigt's notation.", "The first three moduli are a polycrystal's, as Hill's means of Reuss's and Voigt's bounds, and they give the sound speeds and the Debye temperature. The hydrostatic bulk modulus is a single crystal's, in the limit of zero pressure. The minimum conductivity is Cahill's estimate of what vibrations alone would carry in the same solid fully disordered, at high temperature, and isn't the crystal's.", "An elastically stable crystal can still have unstable vibrations.", "The values leave out spin–orbit coupling.", "The remaining notes are on the crystal's structure and ground state.", "In a wide-gap oxide of Ti, V, Nb, Ta, Mo or W, the gap in r²SCAN is typically 0 to 15% below the measured edge of absorption, by our tests.", "With spin–orbit coupling a gap in r²SCAN is usually too narrow, so it needn't be nearer the real one than the gap without."], "values": {"bulk_modulus_GPa": 166, "shear_modulus_GPa": 86.6, "young_modulus_GPa": 221, "poisson_ratio": 0.28, "elastically_stable": true, "elastic_constants_GPa": {"C11": 310, "C12": 94.4, "C44": 74.7}, "density_g_per_cm3": 6.9, "hydrostatic_bulk_modulus_GPa": 166, "bulk_modulus_bounds_GPa": [166, 166], "shear_modulus_bounds_GPa": [85.2, 88.0], "universal_anisotropy_index": 0.16, "bulk_over_shear_modulus": 1.92, "young_moduli_along_x_y_z_GPa": [266, 266, 266], "linear_compressibilities_along_x_y_z_per_TPa": [2.0, 2.0, 2.0], "longitudinal_sound_speed_km_per_s": 6.39, "transverse_sound_speed_km_per_s": 3.54, "mean_sound_speed_km_per_s": 3.95, "debye_temperature_K": 492, "minimum_lattice_thermal_conductivity_W_per_m_K": 1.3}, "structure": {"cell": {"a": 8.174}, "sites": [["Sr", "8c", 0.25, 0.25, 0.25], ["In", "4a", 0, 0, 0], ["Ta", "4b", 0.5, 0.5, 0.5], ["O", "24e", 0.2589, 0, 0]], "relaxed_in": "r²SCAN", "starting_structure": "a calculated one from the Materials Project"}, "ground_state": {"method": "r²SCAN", "program": "dft", "energy_above_hull_meV_per_atom": 38, "magnetic_order": "none"}, "notes_on_the_results": {"notes": ["The remaining notes are on the crystal's structure and ground state.", "The crystal lies 38 meV per atom above another structure of this formula, a measured one (COD 1544359) in space group P2_1/c."]}, "run_times": {"this_property": ["r²SCAN relaxation in a fixed cell for the elastic constants, 2 runs (10 atoms, 5×5×5 k-mesh, 4 steps): 16 to 18 s each on 4 vCPUs (AMD EPYC)."]}}